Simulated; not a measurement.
{"formula": "K2Zn(NH2)4", "space_group": "P-1", "property": "Seebeck coefficient against doping and temperature", "of": {"carriers": "electrons"}, "method": {"name": "Boltzmann equation at a constant relaxation time, on HSE06's bands with spin–orbit coupling, as our own script fitted them to its levels and r²SCAN's", "program": "The DFT code and BoltzTraP2 26.3.1", "known_error": "In our only tests with gaps over 1 eV in r²SCAN, on three oxides and TiCoSb, whose gaps reach 2.2 eV, it fell short of all 14 measured coefficients, typically by a third."}, "notes": ["BoltzTraP2 interpolated the bands from 275 k-points that symmetry leaves distinct, and misses further points near the edges by about 1 meV.", "Each mass is that of one parabolic band with as many electrons and the same conductivity or Seebeck coefficient.", "The values without an axis are for grains of all orientations side by side. In so low a symmetry the axes are the conductivity's principal ones, which are found anew at each doping and temperature.", "While one sign of carrier conducts, the coefficient depends on how the relaxation time changes with energy, and not on its length. The second set of values has scattering in proportion to the density of states, which in doped crystals missed measurements by more, nearly always falling short, and sometimes had the wrong sign.", "The highest power factor is sought among the dopings of 10¹⁷ to 10²¹ per cm³ that give the coefficient the carriers' own sign, and leave the Fermi level within 0.5 eV of the gap.", "Doping only moves the Fermi level in the static crystal's bands, which is crude at 10²¹ per cm³. Phonon drag and polarons are left out, and whether the crystal can be so doped or so heated isn't calculated.", "The remaining notes are on the crystal's structure and ground state.", "The gap in r²SCAN is typically 20 to 30% too narrow, by our tests."], "caution": "Some of these results are doubtful; see the notes after them.", "values": {"net_doping_per_cm3": [1e+18, 1e+19, 1e+20, 1e+21], "seebeck_coefficient_microvolt_per_K": {"300 K": [-391, -201, -63, null], "600 K": [-482, -286, -116, null], "900 K": [-535, -339, -157, null]}, "seebeck_coefficient_with_scattering_by_density_of_states_microvolt_per_K": {"300 K": [-342, -159, -40, null], "600 K": [-432, -239, -79, null], "900 K": [-484, -288, -113, null]}, "seebeck_coefficient_by_axis_microvolt_per_K": {"best conducting": {"300 K": [-390, -200, -63, null], "600 K": [-480, -285, -116, null], "900 K": [-535, -339, -158, null]}, "second": {"300 K": [-392, -202, -62, null], "600 K": [-482, -287, -114, null], "900 K": [-534, -337, -154, null]}, "third": {"300 K": [-391, -202, -64, null], "600 K": [-482, -288, -117, null], "900 K": [-537, -340, -159, null]}}, "conductivity_over_relaxation_time_1e18_per_ohm_m_s": {"300 K": [0.061, 0.61, 5.8, null], "600 K": [0.059, 0.59, 5.7, null], "900 K": [0.057, 0.57, 5.5, null]}, "conductivity_over_relaxation_time_by_axis_1e18_per_ohm_m_s": {"best conducting": {"300 K": [0.065, 0.64, 6.0, null], "600 K": [0.062, 0.62, 5.9, null], "900 K": [0.06, 0.6, 5.8, null]}, "second": {"300 K": [0.063, 0.62, 5.9, null], "600 K": [0.061, 0.61, 5.8, null], "900 K": [0.059, 0.59, 5.6, null]}, "third": {"300 K": [0.057, 0.56, 5.4, null], "600 K": [0.055, 0.55, 5.3, null], "900 K": [0.054, 0.53, 5.2, null]}}, "fermi_level_above_the_conduction_band_bottom_eV": {"300 K": [-0.05, 0.02, 0.17, null], "600 K": [-0.16, -0.03, 0.15, null], "900 K": [-0.29, -0.1, 0.13, null]}, "conductivity_mass_in_electron_masses": {"300 K": [0.46, 0.46, 0.49, null], "600 K": [0.47, 0.48, 0.5, null], "900 K": [0.49, 0.49, 0.51, null]}, "seebeck_mass_in_electron_masses": {"300 K": [0.45, 0.45, 0.46, null], "600 K": [0.46, 0.46, 0.46, null], "900 K": [0.46, 0.46, 0.47, null]}, "highest_power_factor_over_relaxation_time_1e10_W_per_m_K2_s": {"300 K": 2.8, "600 K": 7.7, "900 K": 14}, "doping_at_that_power_factor_per_cm3": {"300 K": 3e+19, "600 K": 7e+19, "900 K": 1e+20}, "seebeck_coefficient_at_that_power_factor_microvolt_per_K": {"300 K": -130, "600 K": -135, "900 K": -136}, "gap_of_these_bands_eV": 3.53}, "structure": {"cell": {"a": 6.688, "b": 7.427, "c": 7.888, "alpha": 72.67, "beta": 84.77, "gamma": 63.98}, "sites": [["K", "2i", 0.2036, 0.0639, 0.3203], ["K", "2i", 0.2499, 0.0026, 0.8654], ["Zn", "2i", 0.2845, 0.6003, 0.2306], ["N", "2i", 0.0744, 0.7262, 0.415], ["N", "2i", 0.0986, 0.694, 0.0024], ["N", "2i", 0.4601, 0.2812, 0.3323], ["N", "2i", 0.5039, 0.7343, 0.1812], ["H", "2i", 0.0311, 0.344, 0.5549], ["H", "2i", -0.0027, 0.6196, 0.0349], ["H", "2i", 0.1784, 0.6537, 0.5262], ["H", "2i", 0.2086, 0.6141, 0.9226], ["H", "2i", 0.3886, 0.3484, 0.7098], ["H", "2i", 0.3843, 0.7308, 0.6517], ["H", "2i", 0.4115, 0.2531, 0.4604], ["H", "2i", 0.3995, 0.317, 0.9179]], "relaxed_in": "r²SCAN", "starting_structure": "a calculated one from the Materials Project"}, "ground_state": {"method": "r²SCAN", "program": "dft", "energy_above_hull_meV_per_atom": 0, "magnetic_order": "none"}, "notes_on_the_results": {"notes": ["The bands are r²SCAN's, corrected by a fit to HSE06's own levels at 40 k-points. Near the edges the fit misses a point that is left out of it by about 1 meV, on average.", "The bands have a gap of 3.53 eV, against a gap of 2.54 eV in r²SCAN with spin–orbit coupling.", "Within 0.3 eV of their bottom, the conduction bands have minima at Γ (one valley).", "A null Seebeck coefficient at one doping is where the Fermi level would lie over 0.5 eV beyond the gap, which wasn't calculated."]}, "run_times": {"this_property": ["r²SCAN+SOC single point with band energies, 5 runs (30 atoms, 36 k-points): from 16 s (bands at 10 k-points) to 46 s (bands at 83 k-points) on 16 vCPUs (AMD EPYC), summing to 2.9 min.", "Gaussian-process model of a hybrid's correction to the bands, 3 runs: 2 s each on 4 vCPUs (Intel Xeon), summing to 6 s.", "HSE06+SOC single point with band energies, 2 runs (30 atoms, 18 k-points, light settings): 1.8 min (bands at 12 k-points) and 2.5 min (bands at 18 k-points) on 16 vCPUs (AMD EPYC).", "BoltzTraP2, band interpolation and Boltzmann transport (30 atoms, 7 bands, 275 irreducible k-points): 5 s on 4 vCPUs (Intel Xeon).", "BoltzTraP2, band interpolation and search for valleys (30 atoms, 7 bands, 275 irreducible k-points): 4 s on 4 vCPUs (Intel Xeon).", "Together these used 1.9 vCPU-hours."]}}